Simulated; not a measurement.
{"formula": "Pt2Zn3In2", "space_group": "P6_3/mmc", "property": "plasma frequency and Fermi velocity", "method": {"name": "r²SCAN", "program": "The DFT code and BoltzTraP2 26.3.1", "known_error": "In our tests on 28 metals, its plasma frequencies missed the measured ones by 13% in the median and were mostly too high, most of all in the magnets Fe and FeSn, at 1.7 and 2.6 times the measured."}, "notes": ["BoltzTraP2 interpolated the bands from 8385 irreducible k-points. The sums over the Fermi surface are at 300 K, without spin–orbit coupling. The plasma frequency is Drude's, unscreened. All electrons are taken to have one mean free path λ, which isn't calculated. Correlations that make electrons heavier are left out."], "structure": {"cell": {"a": 4.345, "c": 15.51}, "sites": [["Pt", "2a", 0, 0, 0], ["Pt", "2c", "1/3", "2/3", 0.25], ["Zn", "2d", "1/3", "2/3", 0.75], ["Zn", "4e", 0, 0, 0.1683], ["In", "4f", "1/3", "2/3", 0.072]], "relaxed_in": "r²SCAN", "starting_structure": "a calculated one, made by putting other elements into a structure from the Materials Project or the Crystallography Open Database and relaxing it with the learned potential PET-OMat"}, "values": {"plasma_frequency_eV": 6.26, "rms_fermi_velocity_1e5_m_per_s": 8.71, "resistivity_times_mean_free_path_1e-16_ohm_m2": 11.7, "lowest_plasma_frequency_eV": 5.73, "highest_plasma_frequency_eV": 6.51, "resistivity_times_mean_free_path_along_best_axis_1e-16_ohm_m2": 11.0, "resistivity_times_mean_free_path_along_worst_axis_1e-16_ohm_m2": 13.4}, "ground_state": {"method": "r²SCAN", "program": "dft", "energy_above_hull_meV_per_atom": 21, "magnetic_order": "none"}, "notes_on_the_results": {"notes": ["The plasma frequency is 6.51 eV in the ab plane and 5.73 along c, with a root mean square of 6.26. On their own k-mesh, these sums have 0.36 states per eV and atom at the Fermi level.", "The resistivity times λ is 11.0 × 10⁻¹⁶ Ω m² in the ab plane and 13.4 along c, with a harmonic mean of 11.7."]}, "run_times": {"this_property": ["r²SCAN single point with band energies (14 atoms, 243 k-points, bands at 32 k-points): 17 s on 4 vCPUs (AMD EPYC).", "r²SCAN single point with band energies, 20 runs (14 atoms, 243 k-points): from 12 s (bands at 81 k-points) to 60 s (bands at 1,198 k-points) on 16 vCPUs (AMD EPYC), summing to 14 min.", "BoltzTraP2, band interpolation and Boltzmann transport, 6 runs (14 atoms, 10 bands): from 17 s (81 irreducible k-points) to 2.1 min (2,979 irreducible k-points) on 4 vCPUs (AMD EPYC), summing to 4.2 min.", "BoltzTraP2, band interpolation and Boltzmann transport (14 atoms, 10 bands, 8,385 irreducible k-points): 17 min on 32 vCPUs (Intel Xeon).", "Together these used 13 vCPU-hours."]}}